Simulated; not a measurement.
{"formula": "BaTeO3", "space_group": "Pnma", "property": "electric field gradients and quadrupole couplings", "method": {"name": "r²SCAN", "program": "dft", "known_error": "In our tests on 74 crystals, 83 quadrupole couplings of various elements lay typically 10% from the measured ones, and within 25% four times in five, though small ones can be far off."}, "notes": ["The gradients are for atoms at rest. Vzz is the tensor's principal value of largest size. A coupling is the size of eQVzz/h, for the isotope's tabulated quadrupole moment Q (Stone, IAEA, INDC(NDS)-0833, 2021). A site's number counts its element's sites in the structure's order.", "Spin–orbit coupling is left out, which can move the gradients at and beside Te. In our tests it moved some heavy elements' by next to nothing, and Bi's in Bi₂Se₃ by over half.", "The remaining notes are on the crystal's structure and ground state.", "A crystal with this formula and space group has been made, but this one began from another, predicted structure, and needn't have the same arrangement of atoms.", "The gap in r²SCAN is typically 20 to 30% too narrow, by our tests."], "structure": {"cell": {"a": 6.964, "b": 9.076, "c": 6.304}, "sites": [["Ba", "4a", 0, 0, 0], ["Te", "4c", 0.0109, 0.25, 0.4884], ["O", "4c", 0.0944, 0.25, 0.7704], ["O", "8d", 0.157, 0.0959, 0.3728]], "relaxed_in": "r²SCAN", "starting_structure": "a calculated one from the Open Quantum Materials Database"}, "values": {"sites": {"Ba": {"Vzz_1e21_V_per_m2": 7.92, "asymmetry": 0.46, "isotope": "137Ba", "quadrupole_coupling_size_MHz": 45.2, "highest_NQR_line_MHz": 23.4}, "Te": {"Vzz_1e21_V_per_m2": -42.5, "asymmetry": 0.12}, "O1": {"Vzz_1e21_V_per_m2": 10.7, "asymmetry": 0.15, "Vzz_axis": "towards a neighbouring Te", "isotope": "17O", "quadrupole_coupling_size_MHz": 6.6, "highest_NQR_line_MHz": 1.97}, "O2": {"Vzz_1e21_V_per_m2": 10.3, "asymmetry": 0.12, "Vzz_axis": "towards a neighbouring Te", "isotope": "17O", "quadrupole_coupling_size_MHz": 6.37, "highest_NQR_line_MHz": 1.91}}}, "ground_state": {"method": "r²SCAN", "program": "dft", "energy_above_hull_meV_per_atom": 49, "magnetic_order": "none"}, "notes_on_the_results": {"notes": ["By Löwdin's projections, O1's p orbital along the axis of Vzz holds 1.47 electrons, and the two across it 1.78 each on average; O2's p orbital along the axis of Vzz holds 1.47 electrons, and the two across it 1.78 each on average. These counts move charge from anions to cations, so they compare only between sites with like neighbours, and to about 0.03 electron. In our tests such counts followed large changes of a gradient, but not always those of about 10%.", "The remaining notes are on the crystal's structure and ground state.", "The crystal lies 49 meV per atom above another structure of this formula, a measured one (COD 1524714) in space group P2_1/m."]}, "run_times": {"this_property": ["r²SCAN single point with electric field gradients (20 atoms, 96 k-points): 37 s on 4 vCPUs (Intel Xeon).", "r²SCAN single point (20 atoms, 96 k-points): 57 s on 4 vCPUs (Intel Xeon).", "Together these used 6.3 vCPU-minutes."]}}